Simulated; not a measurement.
{"formula": "Cu2TeBr6", "space_group": "R-3", "property": "band gap", "method": {"name": "HSE06, without phonons or spin–orbit coupling, but for the values that name the coupling", "program": "dft", "known_error": "In our tests on 80 compounds of Cu or Ag, HSE06 missed the measured gap by 0.35 eV on average, and was usually too narrow."}, "notes": ["HSE06's band edges were sought on its k-mesh, at points where the ground state's bands lie at or near their edges, and where its own levels pointed to a narrower gap. So a place that symmetry doesn't fix is usually taken from those bands, and is only rough.", "The change that spin–orbit coupling makes to the gap is from HSE06 made self-consistent with it.", "Coordinates of k are in the reciprocal axes of the conventional cell.", "The remaining notes are on the crystal's structure and ground state.", "r²SCAN binds monovalent Cu in halides too weakly against divalent Cu and the metal, by 0.3 to 0.5 eV for each Cu atom in our tests against measurement. So it makes the real CuCl, CuBr and CuI unstable, and halides with less Cu too stable."], "structure": {"cell": {"a": 6.763, "c": 18.889}, "sites": [["Cu", "6c", 0, 0, 0.2571], ["Te", "3a", 0, 0, 0], ["Br", "18f", 0.0154, 0.3406, 0.0841]], "relaxed_in": "r²SCAN+rVV10", "starting_structure": "a calculated one, made by putting other elements into a structure from the Materials Project or the Crystallography Open Database and relaxing it with the learned potential PET-OMat"}, "values": {"band_gap_eV": 2.23, "gap_type": "indirect", "valence_top_at": "zone-boundary point k = (0, 0.5, 1)", "conduction_bottom_at": "near k = (0, 0, 0.75)", "least_direct_gap_eV": 2.4, "least_direct_gap_at": "near k = (0, 0, 0.75)", "band_gap_with_spin_orbit_eV": 1.99, "least_direct_gap_with_spin_orbit_eV": 2.14}, "ground_state": {"method": "r²SCAN+rVV10", "program": "dft", "energy_above_hull_meV_per_atom": 39, "band_gap_eV": 1.41, "band_gap_with_spin_orbit_eV": 1.23, "magnetic_order": "none"}, "run_times": {"this_property": ["HSE06 single point with band energies, 2 runs (9 atoms): 6 s (16 k-points, bands at 1 k-point) and 24 s (4×4×4 k-mesh, bands at 4 k-points) on 16 vCPUs (Intel Xeon).", "HSE06+SOC single point with band energies (9 atoms, 16 k-points, bands at 1 k-point): 60 s on 16 vCPUs (Intel Xeon).", "Together these used 24 vCPU-minutes."]}}